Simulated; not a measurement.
{"material": "amorphous Sn₆₅Al₂₆Mg₉ oxide", "nominal_atomic_percent": {"Al": 9.35, "Mg": 3.24, "O": 64.03, "Sn": 23.38}, "how_its_cells_were_made": "The learned potential PET-MAD-S 1.6 cooled 6 melts of about 100 atoms (starting temperature 3300 to 3800 K) at 72 to 83 K/ps, with its pressure corrected to DFT's, to 45% of their starting temperature, and then to 300 K in a few ps. VASP, in r²SCAN+rVV10 without spin, then relaxed each glass's atoms and volume at 0 K. Springs kept the hot anions from pairing. So fast a quench leaves more disorder than a real glass has, and the composition may really crystallise or unmix.", "cell": "Number 1 of 6. One cell's values scatter about the glass's.", "atoms_in_the_cell": {"Al": 10, "Mg": 3, "O": 66, "Sn": 24}, "structure": {"method": "A learned potential's quench, last relaxed in r²SCAN+rVV10 by our DFT code.", "cubic_cell_side_angstrom": 10.777, "positions_angstrom": {"Al": [[3.43, 0.05, 0.31], [6.19, 9.05, 6.0], [10.03, 1.61, 7.91], [5.62, 3.63, 5.05], [4.59, 1.12, 6.92], [2.41, 7.73, 3.72], [1.74, 6.38, 0.92], [8.84, 6.33, 7.11], [2.98, 3.36, 0.85], [0.43, 3.75, 10.34]], "Mg": [[9.91, 0.91, 4.45], [5.76, 3.5, 2.26], [5.25, 8.82, 2.07]], "O": [[5.45, 10.67, 5.9], [2.49, 6.35, 4.81], [9.39, 3.64, 10.75], [9.8, 9.6, 3.34], [9.16, 7.7, 0.49], [2.98, 2.57, 2.57], [6.59, 2.29, 0.79], [7.13, 9.34, 4.52], [1.4, 8.09, 7.6], [2.68, 10.41, 1.89], [3.3, 6.76, 0.01], [0.04, 7.41, 5.06], [4.94, 10.57, 3.09], [7.36, 5.54, 7.78], [7.28, 8.77, 1.87], [5.26, 7.53, 6.07], [3.4, 6.37, 8.0], [1.05, 0.83, 3.54], [4.81, 9.74, 0.26], [0.36, 2.33, 9.13], [2.25, 4.0, 10.0], [4.74, 4.91, 6.19], [8.37, 0.85, 7.74], [0.36, 5.52, 0.11], [1.58, 3.57, 4.69], [9.39, 7.85, 8.17], [10.66, 9.92, 0.86], [3.26, 2.44, 7.66], [9.18, 3.21, 7.63], [0.99, 2.53, 0.86], [4.02, 9.23, 8.26], [7.68, 9.78, 9.94], [6.97, 2.9, 8.81], [9.67, 9.71, 6.03], [5.63, 2.48, 6.46], [3.18, 1.13, 5.53], [2.16, 4.79, 1.78], [10.72, 5.05, 3.44], [6.85, 9.16, 7.61], [2.15, 10.54, 9.98], [7.38, 3.96, 5.29], [5.53, 2.27, 3.83], [4.65, 4.08, 0.74], [8.39, 6.59, 3.32], [1.46, 4.39, 7.03], [8.08, 1.31, 5.1], [1.9, 9.27, 4.46], [7.91, 0.67, 2.44], [3.79, 1.79, 0.14], [5.27, 4.78, 3.7], [7.23, 5.46, 10.67], [5.7, 6.8, 1.61], [1.19, 7.84, 10.31], [0.11, 1.43, 6.32], [9.64, 5.22, 5.86], [10.46, 10.66, 8.63], [5.24, 0.79, 8.66], [4.13, 7.82, 3.46], [9.24, 1.03, 0.21], [9.82, 2.64, 3.13], [4.94, 4.56, 9.02], [9.78, 5.51, 8.58], [1.48, 7.69, 2.25], [7.97, 7.36, 5.98], [7.73, 4.13, 2.37], [5.65, 7.34, 9.35]], "Sn": [[8.87, 8.25, 4.5], [4.54, 6.29, 4.65], [8.79, 4.63, 4.01], [0.44, 0.67, 10.36], [6.56, 0.52, 4.05], [8.51, 2.45, 1.45], [5.11, 5.88, 10.74], [8.26, 4.33, 9.24], [3.05, 4.4, 8.26], [0.72, 9.0, 6.09], [7.68, 6.78, 1.45], [5.45, 2.42, 9.96], [1.79, 2.41, 6.28], [10.27, 7.01, 9.8], [8.73, 9.73, 8.08], [7.58, 2.41, 6.74], [3.27, 0.84, 3.51], [2.74, 8.02, 9.09], [0.77, 5.42, 5.31], [0.99, 3.32, 2.79], [5.49, 6.22, 7.65], [8.57, 10.01, 1.04], [5.73, 9.54, 9.27], [0.88, 9.75, 2.56]]}}, "density": {"method": "The volume that VASP's r²SCAN+rVV10 gave after the learned potential's quench.", "known_error": "It was 4% from the measured density (root mean square) in 45 oxide glasses and dense films.", "g_per_cm3": 5.63}, "thermal_conductivity": {"method": "Calculated by the harmonic theory of Allen and Feldman, in r²SCAN+rVV10 without spin, by our plane-wave PAW DFT code. That relaxed the cell's atoms again at its volume, to 0.003 eV/Å, and found its force constants by perturbation theory, at 500 eV and Γ. They were interpolated to 4×4×4 wavevectors, with the long-ranged forces of the Born charges. A mode's diffusivity sums its couplings to the others by the heat flux, and we gave that sum's delta function a Gaussian's standard deviation of 1.2 meV, which is four spacings of the lower half of the modes. The modes have Bose–Einstein statistics, and the structure is frozen at every temperature. Anharmonicity, the long free paths of sound waves, any electrons' heat and a film's interfaces are left out.", "known_error": "It usually reads low, and it failed its check on films. For about 55 bulk oxide glasses at room temperature, it gave a median 0.8 of the measured value, and 0.65 to 1.1 for eight in ten. About a quarter of those were measured as diffusivities, which we multiplied by our own heat capacities. For 19 oxide and nitride films the median was 0.8 too, but that range was 0.5 to 1.6, and it predicted the changes between one laboratory's films no better than assuming none. In–Zn and In–Ga–Zn oxides read 0.45 to 0.75, and no oxide of Hf or Zr could be checked. Other temperatures are nearly unchecked, and the cold values can be much lower still, as Si₃N₄'s was at 100 K.", "at_300_k_w_per_m_k": 0.836, "along_x_y_and_z_at_300_k_w_per_m_k": [0.841, 0.835, 0.833], "by_temperature_w_per_m_k": {"100 K": 0.408, "150 K": 0.571, "200 K": 0.689, "250 K": 0.775, "300 K": 0.836, "400 K": 0.914, "500 K": 0.957, "600 K": 0.983}}, "dielectric_response": {"method": "Perturbation theory in r²SCAN+rVV10 by our DFT code, on a shifted 2×2×2 mesh, with the ions' part from the harmonic modes at Γ. One soft mode can dominate that part in a cell.", "known_error": "These weren't themselves checked against measurements. In 356 oxide cells both constants were a median 2% above those of a method in VASP, whose static constant erred by about 25% against measured oxides. That one was 1.6 to 1.8 times too high for five of nine films with much La or Zr, and only 0.4 to 0.6 of the four highest measured constants, those of Nb₂O₅, SrTa₂O₆, LaLuO₃ and a bismuth borate.", "electronic_dielectric_constant": 3.83, "static_dielectric_constant": 15.0, "mean_born_charges_e": {"Al": 2.93, "Mg": 2.25, "O": -1.99, "Sn": 3.98}}, "run_times": ["r²SCAN+rVV10 relaxation, perturbation theory with a field and Allen–Feldman sums in our DFT code (103 atoms): 749 s on 16 vCPUs (AMD EPYC)."]}